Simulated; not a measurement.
{"formula": "YNiZnGa2", "space_group": "I-4m2", "property": "relaxed structure and formation energy", "method": {"name": "r²SCAN", "program": "dft", "known_error": "On alloys and other crystals with few anions or none in our tests, it missed measured formation enthalpies by 0.05 eV per atom and volumes by 1.5% on average. Its competing phases and elements may have used any of our builds. Put on one zero, their energies agreed within 0.13 meV per atom in nine of ten, but about one magnetic run in fifty ended in another state."}, "notes": ["A learned potential took the relaxation's first steps, and DFT finished it. No distortion of lower symmetry was looked for, except any that an order of spins or orbitals brings, so the crystal may be unstable against one.", "The hull is built from a list of measured and predicted phases of these elements, in the same method. Most of those were relaxed by a learned potential and then loosely by DFT, which in a few left the potential's cell as it was.", "In our tests the cohesive energies of 22 transition metals missed by 0.4 eV per atom on average, and a compound carries its elements' errors in proportion.", "The states at the Fermi level are averaged over about 0.1 eV.", "Our list of phases has no other structure of this formula, so none was compared."], "values": {"formation_energy_eV_per_atom": -0.532, "energy_above_hull_meV_per_atom": 64, "cohesive_energy_eV_per_atom": 3.72, "band_gap_eV": 0.0, "states_at_fermi_level_per_eV_per_atom": 0.57, "unenhanced_sommerfeld_coefficient_mJ_per_K2_per_mol_of_atoms": 1.34, "density_g_per_cm3": 6.89, "volume_Å3_per_atom": 16.98, "magnetic_order": "none", "dimensions_of_bonding": 3, "is_polar": false, "nearest_neighbours_Å": {"Ni–Ga": 2.42, "Zn–Ga": 2.42, "Y–Ga": 3.14}, "neighbours": {"Y": "8 Ga at 3.14 Å, 4 Ni at 3.26 Å and 4 Zn at 3.26 Å", "Ni": "4 Ga at 2.42 Å, 4 Zn at 2.89 Å and 4 Y at 3.26 Å [distorted cuboctahedron]", "Zn": "4 Ga at 2.42 Å, 4 Ni at 2.89 Å and 4 Y at 3.26 Å [distorted cuboctahedron]", "Ga": "2 Ni at 2.42 Å, 2 Zn at 2.42 Å, 1 Ga at 2.47 Å and 4 Y at 3.14 Å"}, "lowest_mixture_of_other_formulas": [{"formula": "YNiGa2", "space_group": "Cmmm", "share_of_atoms": 0.588, "formation_energy_eV_per_atom": -0.708, "structure_is_by_analogy": true}, {"formula": "Y2Ni3Zn14", "space_group": "R-3m", "share_of_atoms": 0.178, "formation_energy_eV_per_atom": -0.35, "structure_is_from": "our own calculations"}, {"formula": "YZn2Ga2", "space_group": "I4/mmm", "share_of_atoms": 0.172, "formation_energy_eV_per_atom": -0.524, "structure_is_by_analogy": true}, {"formula": "Ni2Ga3", "space_group": "P-3m1", "share_of_atoms": 0.062, "formation_energy_eV_per_atom": -0.426, "structure_is_from": "the Materials Project"}], "energy_above_that_mixture_meV_per_atom": 64}, "structure": {"cell": {"a": 4.089, "c": 10.158}, "sites": [["Y", "2a", 0, 0, 0], ["Ni", "2c", 0, 0.5, 0.25], ["Zn", "2d", 0, 0.5, 0.75], ["Ga", "4e", 0, 0, 0.3783]], "relaxed_in": "r²SCAN", "before_relaxation": {"source": "a calculated one from the Alexandria database", "space_group": "I-4m2", "cell": {"a": 4.106, "c": 10.351}, "sites": [["Y", "2a", 0, 0, 0], ["Ni", "2c", 0, 0.5, 0.25], ["Zn", "2d", 0, 0.5, 0.75], ["Ga", "4e", 0, 0, 0.3799]]}}, "notes_on_the_results": {"notes": ["The formation energy is relative to hcp Y (ferromagnetic in r²SCAN, unlike the real metal; the moments lower that metal by about 40 meV per Y atom), ferromagnetic fcc Ni, hcp Zn and α-Ga.", "The YNiGa₂ in the mixture lies 14 meV per atom below a measured form, which is in space group Cmcm (COD 1523101).", "No lower state came from starting with parallel or opposed spins. The first, coarse run had moments, which died in the relaxation."]}, "run_times": {"relaxation_and_ground_state": ["The learned potential PET-OMat, first guess at the structure, which DFT may not use (5 atoms): 9 s on 4 vCPUs (Intel Xeon).", "r²SCAN single point, 10 runs: from 7 s (5 atoms, 400 k-points, light settings) to 31 s (10 atoms, 200 k-points, spin-polarised, light settings) on 4 vCPUs (AMD EPYC), summing to 2.2 min.", "r²SCAN single point (10 atoms, 288 k-points, spin-polarised, light settings): 16 s on 16 vCPUs (AMD EPYC).", "r²SCAN relaxation, 2 runs (5 atoms, 512 k-points, spin-polarised, 6 steps): 31 s each on 4 vCPUs (AMD EPYC).", "r²SCAN single point with band energies (5 atoms, 512 k-points, bands at 284 k-points): 24 s on 4 vCPUs (AMD EPYC).", "Together these used 20 vCPU-minutes."]}}